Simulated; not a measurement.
{"material": "amorphous SiO₂/largely crystalline HfO₂ with an oxide layer of 75% Mo and 25% Ti", "family": "dipole layers between amorphous silica and largely crystalline hafnia", "design": {"dopant": "Mo", "codopant": "Ti", "share": 25}, "added_cations_1e14_per_cm2": {"Mo": 5.44, "Ti": 1.81}, "method": "Learned potentials made this structure. NEP89 quenched the two films, and PET-MAD relaxed them, and then, with every mass set to 25 u, melted the middle of the stack at 5000 K, held it at 3200 K for 4.5 ps, cooled it to 1400 K in 9 ps and then to 100 K, and relaxed it. r²SCAN at 500 eV (PAW, Γ point, dipole correction) then relaxed it for up to 12 steps, towards 0.12 eV/Å. Atoms tagged 0 stayed where the potentials put them, and those tagged 2 moved as one body. The undoped stacks' and crystalline oxides' values were calculated beforehand in the DFT code, with the same PAW files. A threshold shift is the vacuum step of a blank, which is the same stack with a layer of HfO₂, less this stack's.", "check_against_measurements": "This method missed its check: for six elements, differences between mean shifts were 0.32 V off, where 0.25 was allowed and predicting no change gives 0.44. That supports a large change's direction, and not its size. The other quantities are unchecked. No measured shift was compared for Mo. Measured with Ti alone, in other stacks: about +0.25 V for 1 nm of its oxide (Maeng et al., Applied Physics Letters 96, 082905, 2010).", "limits": "There is no silicon channel, gate metal or fixed charge, and the layer was put at the interface by hand. The potentials have no explicit long-range electrostatics. PET-MAD's energies favour large dipoles more than r²SCAN's do, so it probably exaggerates differences between layers. The slab's free faces can set its gap. The melt's height is fixed by an assumed volume for each oxide, which the added thickness mostly repeats.", "note": "This is one small glass. Its step scatters from glass to glass by 0.6 to 1.2 V, depending on the layer, so only the mean of many is a prediction. A state's shares are as the DFT code divides it among the atoms, and another division would give other shares.", "zero_of_the_shifts": "The blank only adds HfO₂ to HfO₂, which should shift nothing, yet its vacuum step lies 0.26 ± 0.05 V from that of the stack with no layer, for an unknown cause. So the zero of these shifts is unsure by about that much, and those from the blank were mostly more negative than the measured ones.", "threshold_shift_of_all_cells_V": {"mean": -0.298, "standard_error": 0.073, "cells": 119, "mean_from_the_stack_with_no_layer": -0.015}, "r2SCAN": {"vacuum_step_hafnia_less_silica_eV": 0.017, "slab_gap_eV": 1.349, "highest_filled_state_shares": {"O": 0.95, "Si": 0.0, "Hf": 0.05, "Mo": 0.0, "Ti": 0.0}, "lowest_empty_state_shares": {"O": 0.34, "Si": 0.01, "Hf": 0.02, "Mo": 0.58, "Ti": 0.05}, "threshold_shift_V": -1.307, "largest_force_left_eV_per_angstrom": 0.088, "dopants": {"Mo": {"effective_coordination_number": 4.04, "oxygen_bond_angstrom": 1.784, "share_of_its_oxygens_on_Si": 0.2, "share_of_its_oxygens_on_Hf": 0.6}, "Ti": {"effective_coordination_number": 3.99, "oxygen_bond_angstrom": 1.835, "share_of_its_oxygens_on_Si": 0.38, "share_of_its_oxygens_on_Hf": 0.5}}, "Si_O_Si_bridges": 43, "oxygens_on_one_Si": 10, "O_O_bonds": 0}, "structure_from_the_learned_potentials": {"cell_angstrom": [10.5, 10.5, 30.0], "elements": "O Si O Si O O O Si Si Si Si O O O O O O O Si O O O O O O O O Si Si O O O Si Si Si Si O O O O O Si O Si Si O O Si O O O Si Si Si O O Si O O O O O O O O O O Si Si O O Si O O O Hf Hf O O O O Hf Hf O O Hf O O O Hf Hf O Hf O O O O O O Hf Hf Hf O Hf Hf O O O O O O O O O Hf Hf Hf O O O O Hf Hf O O O Hf O O Hf O Hf Hf O Hf O O O O Hf O O O O O O Mo O O O Mo Mo O Mo O O O Ti O O O O O O O Mo O Mo O Ti O O O O", "tags": "000111001000100001110011001000101100001100001110000111111100111110111110122111221122221221111121112222111211111111122221222222111121212122122222111111111111111111111111111111", "positions_angstrom": [[5.39, 8.342, 5.644], [2.246, 3.444, 5.728], [2.34, 6.485, 7.712], [3.055, 7.274, 11.477], [9.038, 5.29, 10.462], [5.934, 9.963, 12.666], [1.194, 2.421, 5.01], [0.856, 8.887, 6.226], [7.784, 4.424, 9.914], [4.861, 2.137, 6.342], [2.404, 6.354, 6.083], [0.125, 1.775, 7.335], [9.534, 9.574, 10.295], [1.341, 10.381, 5.789], [5.27, 7.155, 7.959], [6.27, 3.005, 6.354], [5.158, 4.375, 8.203], [3.504, 3.648, 10.05], [2.121, 3.2, 10.75], [3.728, 8.549, 12.256], [3.773, 2.955, 5.435], [7.704, 4.504, 8.238], [1.971, 0.166, 13.85], [4.749, 4.108, 12.987], [3.962, 6.274, 5.714], [1.108, 8.76, 7.824], [2.542, 7.752, 10.003], [6.443, 4.4, 7.207], [5.823, 9.786, 6.258], [7.312, 9.922, 5.669], [7.328, 0.313, 10.034], [1.628, 7.661, 5.488], [5.394, 5.272, 12.044], [7.051, 1.804, 10.57], [0.986, 2.712, 8.315], [5.941, 8.342, 8.815], [6.418, 5.698, 6.215], [5.719, 9.681, 7.886], [0.894, 2.22, 18.461], [1.333, 9.964, 11.283], [4.353, 1.982, 7.893], [0.433, 1.247, 5.832], [5.031, 0.62, 5.784], [8.786, 10.09, 6.221], [10.297, 9.643, 11.703], [5.341, 8.6, 10.29], [0.942, 0.609, 21.386], [1.553, 7.498, 8.725], [9.752, 8.802, 5.958], [9.444, 0.815, 5.37], [1.853, 4.984, 5.393], [4.337, 3.184, 14.317], [0.075, 5.134, 9.977], [4.866, 9.484, 11.552], [1.841, 6.837, 12.481], [2.826, 3.081, 14.855], [6.241, 0.957, 13.312], [5.714, 2.371, 9.928], [0.121, 3.906, 8.962], [8.699, 10.322, 7.837], [7.553, 8.306, 9.065], [6.477, 4.875, 10.856], [3.12, 4.104, 17.471], [0.359, 6.612, 9.376], [1.571, 2.064, 9.671], [2.088, 3.343, 7.327], [1.243, 4.56, 10.993], [8.298, 9.752, 9.286], [4.62, 3.094, 9.033], [8.194, 2.87, 10.19], [6.876, 1.862, 12.154], [5.295, 6.881, 6.358], [8.644, 9.024, 17.481], [7.742, 0.554, 24.986], [7.414, 9.304, 23.172], [1.472, 5.837, 20.581], [8.118, 1.803, 18.845], [10.381, 5.223, 19.262], [10.183, 0.558, 24.935], [4.885, 9.31, 22.976], [4.178, 0.075, 19.545], [10.41, 10.225, 17.656], [1.051, 4.053, 23.461], [2.491, 4.052, 24.988], [4.932, 7.558, 24.934], [8.888, 5.804, 24.561], [3.324, 5.332, 20.636], [7.742, 4.053, 24.99], [2.164, 2.303, 23.173], [1.354, 2.275, 20.369], [5.181, 5.814, 20.656], [1.1, 0.765, 16.308], [2.538, 8.402, 18.492], [6.094, 7.476, 21.393], [2.492, 0.552, 24.987], [10.048, 8.24, 12.49], [6.143, 1.843, 19.042], [1.01, 7.68, 21.279], [7.414, 2.305, 23.174], [3.636, 5.803, 24.562], [3.637, 9.302, 24.561], [6.301, 4.055, 23.462], [6.666, 8.596, 15.15], [1.658, 2.862, 16.565], [7.743, 10.2, 15.965], [2.164, 9.304, 23.173], [3.269, 2.408, 20.337], [8.86, 6.413, 17.718], [6.157, 6.326, 13.08], [3.549, 1.654, 17.24], [9.041, 8.19, 20.111], [5.918, 4.02, 21.227], [8.086, 3.732, 17.805], [10.173, 5.238, 13.064], [5.125, 2.215, 20.803], [1.05, 0.554, 23.462], [8.888, 2.304, 24.563], [10.183, 4.059, 24.932], [10.137, 2.311, 22.977], [1.235, 9.705, 19.249], [7.742, 7.553, 24.987], [1.052, 7.554, 23.459], [8.887, 9.303, 24.562], [2.492, 7.552, 24.985], [10.136, 9.313, 22.976], [10.135, 5.812, 22.976], [5.284, 9.172, 20.721], [3.742, 9.421, 17.187], [0.707, 6.807, 15.133], [0.31, 6.334, 17.208], [2.164, 5.802, 23.173], [10.426, 9.42, 20.856], [6.301, 7.554, 23.461], [7.438, 5.933, 19.776], [6.301, 0.553, 23.461], [6.054, 0.503, 21.369], [7.414, 5.803, 23.175], [10.183, 7.559, 24.932], [6.44, 8.836, 19.1], [3.637, 2.303, 24.563], [4.886, 2.309, 22.979], [4.932, 4.058, 24.934], [4.932, 0.555, 24.933], [4.885, 5.812, 22.978], [0.087, 2.361, 14.646], [9.975, 0.334, 12.787], [6.977, 6.917, 14.648], [5.129, 3.871, 15.606], [6.075, 0.38, 16.852], [0.997, 4.008, 21.287], [0.323, 0.676, 14.482], [4.508, 5.056, 16.968], [3.785, 6.512, 16.431], [4.566, 0.399, 17.799], [1.816, 6.533, 18.636], [7.367, 0.809, 14.418], [8.777, 1.092, 17.113], [2.52, 0.532, 12.096], [4.164, 6.102, 11.375], [0.825, 8.398, 17.2], [5.266, 5.375, 18.558], [2.256, 2.326, 12.091], [4.064, 0.338, 11.155], [3.854, 7.943, 19.962], [8.686, 6.84, 14.434], [8.624, 4.779, 19.127], [6.509, 5.978, 16.007], [0.254, 6.756, 13.444], [4.897, 1.682, 13.909], [7.964, 7.878, 18.776], [0.598, 4.497, 16.581], [8.696, 3.303, 20.187], [9.383, 0.336, 19.54], [9.725, 9.958, 15.308]]}, "structure_after_r2SCAN": {"cell_angstrom": [10.5, 10.5, 30.0], "elements": "O Si O Si O O O Si Si Si Si O O O O O O O Si O O O O O O O O Si Si O O O Si Si Si Si O O O O O Si O Si Si O O Si O O O Si Si Si O O Si O O O O O O O O O O Si Si O O Si O O O Hf Hf O O O O Hf Hf O O Hf O O O Hf Hf O Hf O O O O O O Hf Hf Hf O Hf Hf O O O O O O O O O Hf Hf Hf O O O O Hf Hf O O O Hf O O Hf O Hf Hf O Hf O O O O Hf O O O O O O Mo O O O Mo Mo O Mo O O O Ti O O O O O O O Mo O Mo O Ti O O O O", "tags": "000111001000100001110011001000101100001100001110000111111100111110111110122111221122221221111121112222111211111111122221222222111121212122122222111111111111111111111111111111", "positions_angstrom": [[5.39, 8.342, 5.644], [2.246, 3.444, 5.728], [2.34, 6.485, 7.712], [3.141, 7.2, 11.446], [9.064, 5.28, 10.45], [6.003, 9.917, 12.636], [1.194, 2.421, 5.01], [0.856, 8.887, 6.226], [7.832, 4.397, 9.899], [4.861, 2.137, 6.342], [2.404, 6.354, 6.083], [0.125, 1.775, 7.335], [9.514, 9.554, 10.323], [1.341, 10.381, 5.789], [5.27, 7.155, 7.959], [6.27, 3.005, 6.354], [5.158, 4.375, 8.203], [3.529, 3.629, 10.039], [2.143, 3.212, 10.74], [3.811, 8.449, 12.25], [3.773, 2.955, 5.435], [7.704, 4.504, 8.238], [2.332, 0.11, 13.692], [4.883, 3.96, 12.912], [3.962, 6.274, 5.714], [1.108, 8.76, 7.824], [2.616, 7.64, 9.965], [6.443, 4.4, 7.207], [5.823, 9.786, 6.258], [7.312, 9.922, 5.669], [7.317, 0.295, 9.984], [1.628, 7.661, 5.488], [5.482, 5.193, 12.044], [7.096, 1.782, 10.541], [0.986, 2.712, 8.315], [5.941, 8.342, 8.815], [6.418, 5.698, 6.215], [5.719, 9.681, 7.886], [1.45, 2.099, 18.511], [1.433, 9.726, 11.094], [4.353, 1.982, 7.893], [0.433, 1.247, 5.832], [5.031, 0.62, 5.784], [8.786, 10.09, 6.221], [10.423, 9.528, 11.65], [5.353, 8.6, 10.282], [1.574, 0.25, 21.276], [1.553, 7.498, 8.725], [9.752, 8.802, 5.958], [9.444, 0.815, 5.37], [1.853, 4.984, 5.393], [4.618, 3.095, 14.307], [0.098, 5.15, 9.958], [4.887, 9.456, 11.573], [1.916, 6.746, 12.421], [3.131, 2.892, 14.855], [6.503, 0.84, 13.308], [5.746, 2.37, 9.938], [0.121, 3.906, 8.962], [8.699, 10.322, 7.837], [7.557, 8.291, 9.04], [6.544, 4.84, 10.843], [3.488, 4.104, 17.387], [0.338, 6.637, 9.359], [1.583, 2.06, 9.666], [2.088, 3.343, 7.327], [1.301, 4.596, 10.929], [8.308, 9.73, 9.284], [4.649, 3.083, 9.037], [8.239, 2.84, 10.134], [7.014, 1.8, 12.128], [5.295, 6.881, 6.358], [9.044, 8.736, 17.298], [8.309, 0.23, 24.896], [7.981, 8.98, 23.083], [2.016, 5.585, 20.494], [8.71, 1.565, 18.766], [10.796, 5.029, 19.287], [10.75, 0.235, 24.845], [5.453, 8.986, 22.886], [4.803, 0.03, 19.505], [10.839, 9.842, 17.536], [1.619, 3.73, 23.371], [3.058, 3.729, 24.898], [5.5, 7.234, 24.845], [9.455, 5.48, 24.471], [3.906, 5.24, 20.49], [8.309, 3.73, 24.9], [2.732, 1.98, 23.084], [1.96, 2.002, 20.395], [5.801, 5.44, 20.667], [1.493, 0.58, 16.246], [3.077, 8.045, 18.174], [6.538, 7.194, 21.294], [3.059, 0.229, 24.898], [10.132, 8.145, 12.451], [6.756, 1.647, 18.968], [1.541, 7.384, 21.211], [7.981, 1.981, 23.084], [4.204, 5.479, 24.472], [4.205, 8.978, 24.471], [6.869, 3.731, 23.373], [6.892, 8.497, 15.047], [2.093, 2.662, 16.632], [8.169, 10.023, 15.861], [2.731, 8.98, 23.083], [3.852, 2.266, 20.31], [9.263, 6.12, 17.618], [6.252, 6.193, 13.135], [4.073, 1.67, 17.247], [9.601, 7.94, 19.897], [6.522, 3.667, 21.175], [8.718, 3.448, 17.745], [10.253, 5.12, 12.919], [5.697, 1.867, 20.727], [1.618, 0.23, 23.372], [9.455, 1.98, 24.473], [10.75, 3.735, 24.842], [10.704, 1.987, 22.887], [1.711, 9.327, 19.041], [8.31, 7.23, 24.897], [1.619, 7.23, 23.37], [9.454, 8.98, 24.472], [3.059, 7.228, 24.896], [10.703, 8.989, 22.886], [10.703, 5.489, 22.886], [5.742, 8.897, 20.622], [4.188, 9.452, 17.106], [0.889, 6.48, 15.024], [0.682, 6.08, 17.134], [2.731, 5.478, 23.083], [11.024, 9.109, 20.725], [6.869, 7.23, 23.372], [7.889, 5.703, 19.702], [6.868, 0.229, 23.371], [6.636, 0.164, 21.279], [7.982, 5.479, 23.085], [10.75, 7.235, 24.842], [6.897, 8.524, 19.006], [4.204, 1.979, 24.473], [5.454, 1.986, 22.889], [5.499, 3.734, 24.844], [5.5, 0.232, 24.844], [5.453, 5.489, 22.888], [0.283, 2.186, 14.604], [10.352, 0.279, 12.708], [7.174, 6.817, 14.627], [5.376, 3.978, 15.489], [6.561, 0.256, 16.772], [1.583, 3.755, 21.214], [0.688, 0.551, 14.464], [4.899, 5.036, 16.984], [4.202, 6.65, 16.793], [5.063, 0.353, 17.746], [2.188, 6.276, 18.553], [7.75, 0.525, 14.24], [9.266, 0.826, 16.999], [2.44, 0.515, 11.917], [4.256, 6.026, 11.39], [1.279, 8.1, 16.957], [5.782, 4.969, 18.501], [2.248, 2.34, 12.071], [4.073, 0.305, 11.173], [4.199, 7.953, 19.782], [8.878, 6.728, 14.346], [9.099, 4.505, 19.12], [6.791, 5.961, 16.073], [0.336, 6.615, 13.378], [5.319, 1.639, 14.078], [8.418, 7.59, 18.667], [0.975, 4.236, 16.565], [9.165, 3.05, 20.18], [9.937, 0.057, 19.41], [10.13, 9.716, 15.143]]}, "run_times": ["melt and quench of 2 cells with the learned potential PET-MAD, 64 runs (174 atoms): 2,381 to 6,620 s each on 4 vCPUs (AMD EPYC, Intel Xeon).", "r²SCAN relaxation, 127 runs (174 atoms): 99 to 1,526 s each on 16 vCPUs (AMD EPYC, Intel Xeon).", "HSE06 single point, 4 runs (174 atoms): 614 to 946 s each on 16 vCPUs (AMD EPYC, Intel Xeon)."]}